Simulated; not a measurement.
{"formula": "FeTi2O5", "space_group": "C2/c", "property": "altermagnetism and spin splitting", "method": {"name": "r²SCAN+U (U = 2.5 eV on Fe and 1.4 eV on Ti)", "program": "dft", "known_error": "Its classing of a given order agreed with a second analysis for all 137 antiferromagnets in our tests, so it is as sure as the calculated order and structure."}, "notes": ["The remaining notes are on the crystal's structure and ground state.", "In our tests on oxides, the gap in r²SCAN with a U missed measured ones by 0.5 eV on average, and was about as often too wide as too narrow.", "r²SCAN+U can choose the wrong magnetic order, or give one to a crystal that really has none."], "values": {"is_altermagnet": false, "largest_spin_moment_within_a_sphere_μB": 3.46, "best_other_order_less_best_altermagnet_meV_per_magnetic_atom": -1.2}, "structure": {"cell": {"a": 10.064, "b": 5.201, "c": 7.047, "beta": 110.59}, "sites": [["Fe", "4a", 0, 0, 0], ["Ti", "8f", 0.1336, 0.4832, 0.2186], ["O", "4e", 0, 0.2128, 0.25], ["O", "8f", 0.0858, 0.362, 0.9426], ["O", "8f", 0.1972, 0.1808, 0.6664]], "relaxed_in": "r²SCAN+U (U = 2.5 eV on Fe and 1.4 eV on Ti)", "starting_structure": "a calculated one from the Open Quantum Materials Database"}, "ground_state": {"method": "r²SCAN+U", "program": "dft", "energy_above_hull_meV_per_atom": 18, "magnetic_order": "antiferromagnetic"}, "notes_on_the_results": {"notes": ["In the calculated order, spins are opposed in all of the Fe–Fe pairs at 3.52 Å. The real crystal's pattern can be another.", "It isn't an altermagnet, since a translation takes one spin's atoms to the other's, which makes the two spins' bands the same at every k-point. Of the orders that were searched, the best altermagnet lies 1.2 meV per Fe higher. That compares the best order of each sort on the structure and k-points of the search's rougher runs, and so leaves out what each gains by relaxing. The two oppose about the same shares of the near pairs of spins, so a list of orders by those shares may show them as one.", "The remaining notes are on the crystal's structure and ground state.", "Another structure of this formula, one from the Materials Project in space group Cmcm, lies 16 meV per atom below the crystal."]}}